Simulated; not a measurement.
{"film": "amorphous Sn–Zn oxide (Sn:Zn = 1:1)", "defect": "one added H", "series": "Added H atoms in amorphous Sn–Zn oxide (Sn:Zn = 1:1), from site to site", "method": "Plane-wave PAW DFT in our DFT code, at the one k-point (¼, ¼, ¼) and at the film's own fixed lattice. r²SCAN found the structures, with the middle of a smooth cutoff at 330 eV in the searches and then at 540 eV. HSE06, DD-PBE0 and HISS are single points at those structures, at 510 eV. DD-PBE0 has 1/ε∞ = 0.263 of exact exchange, by the film's calculated ε∞, and HISS is a double range-separated hybrid. An even number of electrons was relaxed without spin, and then tested for a lower magnetic state in r²SCAN, but in the hybrids only at saddles with a narrow gap. \"HSE06, relaxed\" is no single point, but has each structure converged again in HSE06. At each charge DFT relaxed starting structures about the site, and for a full shell that stayed there a learned potential proposed more. The lowest form at the site was taken, which needn't be the lowest in the cell. Where hops were searched, it then settled, step by step, into any lower minimum that it reaches with its electrons kept, either over less than 0.2 eV or, if that minimum is no hop away, by a way no higher than its lowest hop. Values are for the settled form unless they say otherwise. H was searched throughout one sphere, of radius 3.5 Å about an O, so its forms lie at different places. At +1 it's a hydroxyl. At −1 it was searched as H⁻ on metal, and separately as a hydroxyl beside two electrons that metals trap within 4.2 Å of the H, and a level takes the lower of those in each method unless it says otherwise. That second search mostly began by drawing two metals together as the O between them made way, or by making room for a lone pair on any Sn, Sb or Ge. It had no learned potential, hops or settling, so how fast its form arises is unknown, and charge 0 wasn't started from it. A formation energy has the Fermi level at the conduction edge, counts O from ½O₂ and H from ½H₂ at rest, and has Kumagai and Oba's correction for a charge's images. A level (q/q′) is the Fermi level at which those charges tie. Levels are counted from the same method's conduction edge in the perfect cell, with its atoms at rest, so a negative one is in the gap and a positive one in the band. That edge is at Γ, from a 2×2×2 mesh. Electrons that spread over more than a quarter of the atoms are the band's, and give no value. Atoms' shares and charges, lengths and harmonic wavenumbers are r²SCAN's. A free energy adds the ideal gas and three modes for each atom that comes or goes, and no other change in the film's vibrations or edges. To see whether the glass itself had relaxed, each full shell's form was undone, with any missing O put back in the best of up to 25 holes. A form one hop away wasn't, and may include such a gain. It's the end of one of the lowest few hops, and others may end lower. A metal counts as bonded to O and to H within 2.6 and 2.35 Å for Sn and 2.5 and 2.25 Å for Zn. A bond to O is broken or made if it passes that by 0.15 Å on both sides. Coordinates are in Å from the O, the vacant site, the H or the middle of two H.", "film's_making": "The film is modelled by 6 cubic and periodic cells of 155 atoms, with no surface and no hydrogen of their own. They're fully oxidised (Sn at +4, Zn at +2), so no cation dopes them, and they have no carriers. A learned potential cooled each from a melt, at 30 K/ps from 1,900 to 700 K, at no pressure. Its cations began mixed at random, and cells so small can't show whether they would separate. r²SCAN relaxed the cells to zero pressure, though a cube keeps a shear stress, mostly of 1 to 2 GPa, and aged them: it put a vacancy (neutral, and +2) or a proton at each O, or a hydride beside each metal atom, relaxed, undid that and relaxed again, and kept forms that were over 0.04 eV lower with no O–O or metal–metal bond. A wider search can still find lower ones. A sputtered or ALD film isn't made so, and its structure may differ.", "known_errors": "A random sample of defects was repeated, across some tens of amorphous oxides of In or Sn with various other cations. At the same structures, 34 r²SCAN levels differed in VASP by 0.03 eV, and 70 formation energies by 0.05 (root mean squares; 2 and 4% of the gap). From each method's conduction edge, 136 levels lay on average 0.53 eV higher in r²SCAN than in the RPA with G₀W₀'s edge, and 0.38 higher in HSE06 (20 and 14% of G₀W₀'s gap). DD-PBE0's and HISS's differed from the RPA's by 2 and 4% of it (root mean squares), though their gaps are 19 and 23% wider. None of those was a one-electron level, or that of a hydroxyl's own search. At 16 sites in ten oxides with other cations than In, Ga and Zn, about 50% more starts were added to r²SCAN's search for a hydroxyl at −1. Fourteen kept their energy within 0.05 eV. One came out 0.09 eV higher, and one 0.74 lower, which lowers its level by about a third of r²SCAN's gap. The following tests are of the same methods in amorphous In–Ga–Zn oxides. At 34 sites r²SCAN's search was repeated with twice the effort and another seed. Of their 60 forms, 49 kept their energy within 0.05 eV. Seven came out lower, by up to 0.4 eV (about 30% of r²SCAN's gap), and four higher, by up to 0.75. Forms in five compositions were relaxed again in cells eight times as large, in r²SCAN at the lower cutoff and with no new search. Some bare vacancies then gave their electrons to the band, and fell by 0.4 to 1.5 eV (30% of r²SCAN's gap or more), so the small cell can hold forms that a film wouldn't. They were all three neutral ones whose filled level lay within 0.3 eV of the conduction edge, three of 13 from there to 0.7, and seven of nine at +1 within 0.6, but none of 13 deeper forms. With electrons kept at the defect, 39 levels moved by 0.05 eV (root mean square; 4% of that gap), and 81 formation energies by 0.06, but 20 others, in which more than five atoms move over 0.5 Å, by 0.18 (15%). Those tests were made before the hydroxyl was searched at −1. With about twice the starts its energy stayed within 0.05 eV at 17 of 24 sites, fell at six, by up to 0.3 eV (about 25% of r²SCAN's gap), and rose at one, by 0.4. A site then also starts from the whole cell's other minima, which lowered about one in eight, by a median of 0.3 eV and up to 1.2. Others may be missed by as much. In cells eight times as large, 20 forms with two electrons trapped beside one H were relaxed again too. Five of the nine whose filled level lay over r²SCAN's conduction edge or within 0.3 eV of it gave them to the band, but none of 11 deeper ones. With their electrons kept, their levels moved by 0.05 eV (root mean square; 3% of r²SCAN's gap). With the hydroxyl, 13 r²SCAN levels differed in VASP by 0.02 eV (2% of the gap), and 11 lay on average 0.57 eV over the RPA's, HSE06's 0.36 over, DD-PBE0's 0.04 under and HISS's 0.06 over (19, 12, 1 and 2% of G₀W₀'s gap). The correction for images puts its whole charge at the H, which by a model of two point charges lowers its level by about 0.02 eV.", "lab_check": "Nothing that this method gives for defects in this film has been checked against measurements. Against six measured amorphous oxides with Sn or Mg, HSE06's gaps were on average 31% too narrow, and HISS's and DD-PBE0's 12 and 15% off (root mean squares). What follows is of the same method in oxides of In, Ga and Zn alone. We found no measured thermodynamic level or formation energy of this defect in an amorphous film, so those and their trends with composition are unchecked. r²SCAN and HSE06 make H a shallow donor in crystalline ZnO, In₂O₃ and β-Ga₂O₃, as H or muonium is observed to be, while DD-PBE0 and HISS put its (+1/−1) level 0.3 eV under β-Ga₂O₃'s conduction edge. In dense amorphous InGaZnO₄ each method makes the lowest H⁺ stabler than the lowest H⁻ up to the conduction edge, in all eight cells, and in HSE06 no neutral atom was stable at any of 58 sites, as measured carriers and muons imply. A hydroxyl beside two trapped electrons, which was searched after that check, is stabler than the cell's lowest H⁺ at the edge in one of them in DD-PBE0 and HISS, and in none in r²SCAN or HSE06. With no bar set, H⁻'s filled level there (at the 50 or so sites where it stood out from the valence band) was on average 27% shallower in HSE06 than a measured state that grows with H but may be OH's, and 3 to 6% deeper in HISS and DD-PBE0. Five of hydrogen's harmonic wavenumbers in crystalline ZnO and In₂O₃ were 5.3% from measured ones in r²SCAN (root mean square, with the stretches' anharmonicity taken out), which just misses our bar of 5%. HSE06's gap of amorphous InGaZnO₄ is 21% under measured ones, and DD-PBE0's and HISS's are 8 to 9% over.", "cell": {"atoms": "Sn31 Zn31 O93", "side_Å": 12.39, "film's_density_g/cm³": 6.2}, "site": "cell 6, site 63, an O that was chosen at random, apart from its cell's others", "cell's_gap_eV": {"r²SCAN": 1.15, "HSE06": 2.26, "DD-PBE0": 3.09, "HISS": 3.25, "HSE06, relaxed": 2.33}, "calculated_static_permittivity_in_the_correction": 13.5, "charges": [{"charge": "+1", "starting_structures": "65, of which 12 went to another place or bonding", "hydrogen_is": "a hydroxyl", "hydrogen": [{"nearest_O_Å": 0.977, "next_O_Å": 2.03, "between_those_O_Å": 2.95, "nearest_O's_metals": "Sn at 2.05 Å (6 O), Sn at 2.15 Å (6 O)", "Bader_charge_e": 0.61}], "from_the_chosen_site_Å": 3.05, "film's_change": {"furthest_move": "O by 1.04 Å", "move_over_0.5_Å": "2 O and 1 Sn", "bonds_broken": "2 Sn–O", "bonds_made": "2 Sn–O"}, "atoms_within_3.5_Å_xyz": "H 0.00 0.00 0.00; O 0.24 0.86 -0.39; O -1.22 -1.57 0.41; O 0.76 0.02 1.95; Sn -1.57 1.66 -0.90; Zn 0.57 -2.07 1.29; Sn 1.85 1.52 0.88; O 1.72 -1.88 -0.23; O -2.26 0.84 0.87; O -2.12 0.15 -2.10; Sn -1.15 0.35 2.79; Sn -2.30 -1.70 -1.25; O 1.86 -0.27 -2.66; O -0.65 -2.17 -2.39; Sn 1.37 -2.19 -2.22; Zn 0.47 0.86 -3.29; O -0.41 2.41 -2.47", "H's_wavenumbers_cm⁻¹": [3524, 1097, 719], "formation_energy_eV": {"r²SCAN": -0.98, "HSE06": -0.75, "DD-PBE0": -0.4, "HISS": -0.31, "HSE06, relaxed": -0.69}, "of_which_the_images'_correction_in_r²SCAN_eV": 0.12, "to_add_for_a_free_energy_eV": {"for its H, against 0.05 bar of H₂": {"100 °C": 0.45}}}, {"charge": "0", "searched_without": "any start from the hydroxyl beside trapped electrons, which with one electron may be a form too, and the lowest", "starting_structures": "2, of which 1 gave electrons to the conduction band", "hydrogen_is": "H on metal", "hydrogen": [{"nearest_O_Å": 2.22, "its_metals": "Sn at 2.21 Å (5 O)", "Bader_charge_e": -0.08}], "from_the_chosen_site_Å": 2.63, "film's_change": {"furthest_move": "O by 0.63 Å", "move_over_0.5_Å": "1 O and 1 Sn", "bonds_broken": "2 Sn–O", "bonds_made": "1 Sn–O and 1 Zn–O"}, "formation_energy_eV": {"r²SCAN": 2.24, "HSE06": 2.51, "DD-PBE0": 2.51, "HISS": 2.64}}, {"charge": "−1", "searched_as": "H⁻ on metal", "starting_structures": "45, of which 3 went to another place or bonding and 18 gave electrons to the conduction band", "hydrogen_is": "H on metal", "hydrogen": [{"nearest_O_Å": 2.578, "its_metals": "Sn at 1.78 Å (5 O)", "Bader_charge_e": -0.43}], "from_the_chosen_site_Å": 2.39, "film's_change": {"furthest_move": "O by 0.88 Å", "move_over_0.5_Å": "5 O and 1 Sn", "bonds_broken": "2 Sn–O and 1 Zn–O", "bonds_made": "1 Sn–O and 2 Zn–O"}, "atoms_within_3.5_Å_xyz": "H 0.00 0.00 0.00; Sn -1.34 1.15 0.16; Zn 0.55 0.70 -2.24; O -2.32 -0.13 -1.12; O -0.18 2.10 1.49; O 1.91 -0.50 -1.66; O -0.31 2.27 -1.38; O -1.11 -2.12 1.37; O -0.62 -2.37 -1.42; O 1.80 -2.15 0.74; O -2.23 0.30 1.91; O 0.76 -0.13 2.86; Sn -2.27 -1.97 -0.24; Sn 1.71 1.56 1.98; Sn 1.40 -2.42 -1.22; Zn 0.66 -2.05 2.25; O 2.39 2.35 0.26", "H's_wavenumbers_cm⁻¹": [1676, 834, 670], "highest_filled_Kohn–Sham_level_with_over_8%_on_H,_where_near_or_over_the_valence_edge_eV": {"r²SCAN": -0.83, "HSE06": -1.74, "DD-PBE0": -2.54, "HISS": -2.56, "HSE06, relaxed": -1.85}, "formation_energy_eV": {"r²SCAN": 1.51, "HSE06": 1.43, "DD-PBE0": 1.07, "HISS": 1.08, "HSE06, relaxed": 1.38}, "of_which_the_images'_correction_in_r²SCAN_eV": 0.08}, {"charge": "−1", "searched_as": "a hydroxyl beside two trapped electrons", "starting_structures": "128, of which 11 went to another place or bonding, 65 gave electrons to the conduction band and 6 trapped their charge elsewhere in the film", "hydrogen_is": "a hydroxyl", "hydrogen": [{"nearest_O_Å": 0.965, "next_O_Å": 2.02, "between_those_O_Å": 2.72, "nearest_O's_metals": "Sn at 2.06 Å (6 O), Zn at 2.19 Å (5 O)", "Bader_charge_e": 0.58}], "trapped_electrons": {"of_the_highest_filled_level": "Sn with 4 O has 30% (and gains 0.95 e)"}, "from_the_chosen_site_Å": 3.21, "film's_change": {"furthest_move": "O by 2.53 Å", "move_over_0.5_Å": "7 O, 3 Zn and 2 Sn", "bonds_broken": "5 Sn–O and 4 Zn–O", "bonds_made": "5 Sn–O and 5 Zn–O"}, "atoms_within_3.5_Å_xyz": "H 0.00 0.00 0.00; O -0.75 0.17 -0.58; O 0.99 -1.73 0.30; O 0.02 0.13 2.39; O 1.31 -0.24 -2.18; Zn -0.10 -1.91 1.89; Sn 1.01 1.91 1.61; Sn -2.16 1.63 -0.25; Zn -0.18 0.96 -2.55; O -0.92 2.37 1.13; Sn 0.67 -2.09 -1.71; O 2.84 0.46 0.92; O -1.32 -2.08 -1.92; O 1.66 2.73 -0.12; Sn -2.85 -1.48 -0.54; O -1.06 2.65 -1.72; O -2.96 0.60 1.44; Sn 2.96 -1.69 0.62; O -3.12 0.36 -1.52", "H's_wavenumbers_cm⁻¹": [3713, 789, 608], "trapped_electrons'_Kohn–Sham_level_eV": {"r²SCAN": 0.1, "HSE06": -0.39, "DD-PBE0": -1.11, "HISS": -0.83, "HSE06, relaxed": -0.62}, "formation_energy_eV": {"r²SCAN": 1.06, "HSE06": 0.87, "DD-PBE0": 0.53, "HISS": 0.67, "HSE06, relaxed": 0.81}, "of_which_the_images'_correction_in_r²SCAN_eV": 0.11, "relaxed_at_+1,_in_r²SCAN_at_the_lower_cutoff": {"over_the_form_given_at_+1_eV": 0.9, "film's_furthest_atom_from_its_first_place_Å": 2.35}}], "level_(+1/−1)_from_the_conduction_edge_eV": {"r²SCAN": 1.02, "HSE06": 0.81, "DD-PBE0": 0.46, "HISS": 0.49, "HSE06, relaxed": 0.75}, "that_level_with_each_form_at_−1_eV": {"searched as H⁻ on metal": {"r²SCAN": 1.24, "HSE06": 1.09, "DD-PBE0": 0.73, "HISS": 0.7, "HSE06, relaxed": 1.04}, "searched as a hydroxyl beside two trapped electrons": {"r²SCAN": 1.02, "HSE06": 0.81, "DD-PBE0": 0.46, "HISS": 0.49, "HSE06, relaxed": 0.75}}, "stable_charge_at_the_conduction_edge,_before_any_hop": {"r²SCAN": "+1", "HSE06": "+1", "DD-PBE0": "+1", "HISS": "+1", "HSE06, relaxed": "+1"}, "those_methods_agree_on_it": true, "notes": ["At charge +1, the film doesn't go back once the defect is undone, but in r²SCAN stays 0.15 eV over where it began.", "At charge 0, relaxing in HSE06 led to another structure, with a move of 0.6 Å, so that has no value.", "In the first form at −1, the film doesn't go back once the defect is undone, but in r²SCAN stays 0.11 eV over where it began.", "In the second form at −1, in r²SCAN, the highest filled level lies over the conduction edge or within 0.3 eV of it, so in a larger cell the band may take its electrons.", "In the second form at −1, the film doesn't go back once the defect is undone, but in r²SCAN stays 0.54 eV over where it began."], "note_on_the_runs": "A run of rough relaxations has up to four, with the time of all and the steps of the longest.", "run_times": ["rough r²SCAN relaxations of a search, in our DFT code, 69 runs (155 to 156 atoms): 88 to 2,364 s each on 4 vCPUs (AMD EPYC, Intel Xeon).", "relaxations with a learned potential, and not DFT, 2 runs (156 atoms): 6 to 7 s each on one shared H100.", "r²SCAN relaxation and single point, in our DFT code, 8 runs (155 to 156 atoms): 187 to 564 s each on 8 vCPUs (AMD EPYC, Intel Xeon).", "single points in HSE06, DD-PBE0, HISS, with the search for lower states, in our DFT code, 5 runs (155 to 156 atoms): 40 to 78 s each on one H100.", "HSE06 relaxation and single point, in our DFT code, 5 runs (155 to 156 atoms): 22 to 53 s each on one H100.", "r²SCAN force constants by finite differences, in our DFT code, 3 runs (156 atoms): 449 to 704 s each on 8 vCPUs (Intel Xeon).", "the molecule H₂ in each method, in our DFT code (2 atoms): 148 s on 8 vCPUs (AMD EPYC).", "single points in r²SCAN, HSE06, DD-PBE0, HISS, with the search for lower states, in our DFT code (155 atoms): 110 s on one H100.", "single points in HSE06, with the search for lower states, in our DFT code (155 atoms): 39 s on one H100."]}